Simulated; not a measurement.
{"formula": "Cs6Ag2Br3Cl", "space_group": "C2/m", "property": "relaxed structure and formation energy", "method": {"name": "r²SCAN+rVV10", "program": "dft"}, "notes": ["A learned potential took the relaxation's first steps, and DFT finished it. No distortion of lower symmetry was looked for, except any that an order of spins or orbitals brings, so the crystal may be unstable against one.", "The hull is built from a list of measured and predicted phases of these elements, in the same method. Most of those were relaxed by a learned potential and then loosely by DFT, which in a few left the potential's cell as it was.", "In our tests the cohesive energies of 22 transition metals missed by 0.4 eV per atom on average, and a compound carries its elements' errors in proportion.", "A label such as Cs1 counts that element's sites, in the structure's order.", "The formation energy is relative to bcc Cs, fcc Ag, solid Br₂ and Cl₂ molecules.", "Our list of phases has no other structure of this formula, so none was compared.", "r²SCAN+rVV10 puts Cu's and Ag's filled d levels too high, so such a compound's gap is typically 1 to 2 eV too narrow, and can close."], "values": {"formation_energy_eV_per_atom": -1.304, "energy_above_hull_meV_per_atom": 116, "cohesive_energy_eV_per_atom": 2.7, "band_gap_eV": 2.11, "gap_is_direct": false, "least_direct_gap_eV": 2.31, "density_g_per_cm3": 3.75, "volume_Å3_per_atom": 47.51, "magnetic_order": "none", "dimensions_of_bonding": 3, "is_polar": false, "nearest_neighbours_Å": {"Cs–Cl": 3.53, "Cs–Br": 3.56, "Cs–Ag": 3.67}, "neighbours": {"Cs1": "3 Br (1 at 3.56 and 2 at 3.58 Å) and 3 Ag (1 at 3.67 and 2 at 3.68 Å)", "Cs2": "1 Cl at 3.53 Å, 3 Br (2 at 3.57 and 1 at 3.66 Å) and 2 Ag at 3.68 Å [CsClBr₃, with angles of 87, 91, 93 and 179°]", "Cs3": "2 Cl at 3.55 Å, 3 Br (1 at 3.62 and 2 at 3.69 Å) and 1 Ag at 3.69 Å", "Ag": "6 Cs (1 at 3.67, 4 at 3.68 and 1 at 3.69 Å) [octahedron, angles 87 to 94°]", "Br1": "6 Cs (2 at 3.56 and 4 at 3.69 Å) [BrCs₆ octahedron]", "Br2": "6 Cs at 3.57 to 3.66 Å [BrCs₆ octahedron, angles 87 to 93°]", "Cl": "6 Cs (2 at 3.53 and 4 at 3.55 Å) [ClCs₆ octahedron]"}, "lowest_mixture_of_other_formulas": [{"formula": "CsBr", "space_group": "Pm-3m", "share_of_atoms": 0.5, "formation_energy_eV_per_atom": -2.06, "structure_is_from": "the Materials Project"}, {"formula": "CsCl", "space_group": "Pm-3m", "share_of_atoms": 0.167, "formation_energy_eV_per_atom": -2.341, "structure_is_from": "the Materials Project"}, {"formula": "Ag", "share_of_atoms": 0.167}, {"formula": "Cs", "share_of_atoms": 0.167}], "energy_above_that_mixture_meV_per_atom": 116}, "structure": {"cell": {"a": 22.381, "b": 5.093, "c": 10.308, "beta": 103.99}, "sites": [["Cs", "4i", 0.1639, 0, 0.0957], ["Cs", "4i", 0.1627, 0, 0.5806], ["Cs", "4i", 0.4979, 0, 0.7392], ["Ag", "4i", 0.3325, 0, 0.1593], ["Br", "2a", 0, 0, 0], ["Br", "4i", 0.3313, 0, 0.6585], ["Cl", "2c", 0, 0, 0.5]], "relaxed_in": "r²SCAN+rVV10", "before_relaxation": {"source": "a calculated one from the Alexandria database", "space_group": "C2/m", "cell": {"a": 22.964, "b": 5.226, "c": 10.596, "beta": 103.65}, "sites": [["Cs", "4i", 0.1626, 0, 0.0939], ["Cs", "4i", 0.1632, 0, 0.5758], ["Cs", "4i", 0.4986, 0, 0.7396], ["Ag", "4i", 0.3324, 0, 0.164], ["Br", "2a", 0, 0, 0], ["Br", "4i", 0.3334, 0, 0.6618], ["Cl", "2c", 0, 0, 0.5]]}}, "notes_on_the_results": {"notes": ["No moments survive from a start with parallel spins.", "The band gap is indirect, from a point near k = (1, 0.42, −0.5) to the zone-boundary point k = (1, 0, −0.5). The least direct gap lies at the zone-boundary point k = (1, 0, −0.5). Here k is in the reciprocal axes of the conventional cell."], "on_the_method": {"known_error": "On compounds with a large volume per atom in our tests, it missed measured formation enthalpies by 0.06 eV per atom and volumes by 1.7% on average. Its competing phases and elements may have used any of our builds. Put on one zero, their energies agreed within 0.13 meV per atom in nine of ten, but about one magnetic run in fifty ended in another state."}}, "run_times": {"relaxation_and_ground_state": ["The learned potential PET-MAD, first guess at the structure, which DFT may not use (12 atoms): 8 s on 4 vCPUs (AMD EPYC).", "r²SCAN+rVV10 single point (12 atoms, 25 k-points, spin-polarised): 14 s on 16 vCPUs (Intel Xeon).", "r²SCAN+rVV10 relaxation, 2 runs (12 atoms): 10 s (25 k-points, 6 steps) and 10 s (80 k-points, 2 steps) on 16 vCPUs.", "r²SCAN+rVV10 single point with band energies, 3 runs (12 atoms, 25 k-points): from 6 s (bands at 29 k-points) to 12 s (bands at 50 k-points) on 16 vCPUs, summing to 26 s.", "Together these used 17 vCPU-minutes."]}}